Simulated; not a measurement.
{"formula": "YRu2Zn20", "space_group": "Fd-3m", "property": "electric field gradients and quadrupole couplings", "method": {"name": "r²SCAN", "program": "dft", "known_error": "In our tests on 74 crystals, 83 quadrupole couplings of various elements lay typically 10% from the measured ones, and within 25% four times in five, though small ones can be far off."}, "notes": ["The gradients are for atoms at rest. Vzz is the tensor's principal value of largest size. A coupling is the size of eQVzz/h, for the isotope's tabulated quadrupole moment Q (Stone, IAEA, INDC(NDS)-0833, 2021). A site's number counts its element's sites in the structure's order."], "caution": "Some of these results are doubtful; see the notes after them.", "values": {"sites": {"Y": {"Vzz_1e21_V_per_m2": 0.0}, "Ru": {"Vzz_1e21_V_per_m2": -8.37, "asymmetry": 0.0, "isotope": "101Ru", "quadrupole_coupling_size_MHz": 93.1, "highest_NQR_line_MHz": 27.9}, "Zn1": {"Vzz_1e21_V_per_m2": -2.81, "asymmetry": 0.0, "Vzz_axis": "along ⟨111⟩ (towards a neighbouring Y)", "isotope": "67Zn", "quadrupole_coupling_size_MHz": 8.28, "highest_NQR_line_MHz": 2.48}, "Zn2": {"Vzz_1e21_V_per_m2": -12.7, "asymmetry": 0.12, "Vzz_axis": "along ⟨110⟩ (towards a neighbouring Ru)", "isotope": "67Zn", "quadrupole_coupling_size_MHz": 37.4, "highest_NQR_line_MHz": 11.2}, "Zn3": {"Vzz_1e21_V_per_m2": -6.73, "asymmetry": 0.61, "Vzz_axis": "towards a neighbouring Ru", "isotope": "67Zn", "quadrupole_coupling_size_MHz": 19.8, "highest_NQR_line_MHz": 5.6}}}, "structure": {"origin_choice": 2, "cell": {"a": 14.063}, "sites": [["Y", "8a", 0.125, 0.125, 0.125], ["Ru", "16d", 0.5, 0.5, 0.5], ["Zn", "16c", 0, 0, 0], ["Zn", "48f", 0.4882, 0.125, 0.125], ["Zn", "96g", 0.0592, 0.0592, 0.3253]], "relaxed_in": "r²SCAN", "starting_structure": "a calculated one from the Materials Project"}, "ground_state": {"method": "r²SCAN", "program": "dft", "energy_above_hull_meV_per_atom": 8, "magnetic_order": "none"}, "notes_on_the_results": {"notes": ["At Ru, a coarser mesh of k-points may change the gradient by up to a quarter, or by 0.04 × 10²¹ V/m² where it is small."]}, "run_times": {"this_property": ["r²SCAN single point with electric field gradients, 2 runs (46 atoms): 21 s (5×5×5 k-mesh) and 33 s (6×6×6 k-mesh) on 16 vCPUs (AMD EPYC)."]}}